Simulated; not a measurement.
{"series": "A molecule breaks one of a surface atom's bonds (the proton's relay: none; the surface: Si₀.₅Ge₀.₅(100)-(2×1), with one F on each dimer atom; the site: 5; the bond: to *Ge (a back bond); the atom's end groups: F₂; the atom's bonds to the solid: 2; the earlier steps: 1 × F₂)", "what_changes": "the etchant", "about": "These values are gathered from the members' own records, and the series may have further members that aren't given here. A pair of members is compared in the methods that have both. The methods disagree on it if two put it in opposite orders, each by more than any stated margin, and it's otherwise too close to tell if one is within that margin. Signs are counted likewise. A percentage is null where the mean size is within the margin. Agreement between methods doesn't show that they're right.", "quantities": [{"quantity": "the reaction energy, in eV", "methods_and_checks": [{"for": ["F₂"], "about": "Plane-wave PAW DFT on slabs in VASP 6.6.1, with no zero-point terms. A learned potential proposed the structures, r²SCAN+rVV10 converged them, and any other method is a single point on those. Where 17 saddles from the same search were set against experiments, mostly for small molecules on silicon and metals, r²SCAN+rVV10's energy from the gas was off by 0.38 eV on average (70% of their mean size), and too low in 16. Against seven measured activation energies of eliminations from silanes, halodisilanes and germanes in the gas, r²SCAN+rVV10 with zero-point terms was off by 0.18 eV on average (8%), and missed our mark on the changes between like reactions (0.28 eV off, or about 100% of their mean size). On those molecules ωB97M-V (7%) and CCSD(T) (5%) met our marks. The highest step of one atom's removal didn't predict the measured activation energies of eight whole etches of Si and SiO₂, and missed our mark. Three of those, all by halogens or their atoms, had a stage for which no path to a stable product was found, and the other five were off by 0.8 eV on average (about 80%). These checks, and any counts of repeated searches, are from calculations in our DFT code, another code. The quickest 26 of 28 steps that were searched afresh in both codes had the same sort of outcome, though in one a search found only a part of the path. Their r²SCAN+rVV10 barriers and other energies differed by a mean 0.018 eV (under 2%), and by at most 0.05 eV but for two reaction energies (0.13 and 0.28 eV), whose searches probably found different products. The other 2 weren't compared. RPBE has no dispersion term, so can put a state that dispersion binds, as it does a large adsorbed molecule, far too high. The methods' agreement is therefore also counted without it."}, {"for": ["HF"], "about": "Plane-wave PAW DFT on slabs in VASP 6.6.1, with no zero-point terms. A learned potential proposed the structures, r²SCAN+rVV10 converged them, and any other method is a single point on those. Where 17 saddles from the same search were set against experiments, mostly for small molecules on silicon and metals, r²SCAN+rVV10's energy from the gas was off by 0.38 eV on average (70% of their mean size), and too low in 16. Against seven measured activation energies of eliminations from silanes, halodisilanes and germanes in the gas, r²SCAN+rVV10 with zero-point terms was off by 0.18 eV on average (8%), and missed our mark on the changes between like reactions (0.28 eV off, or about 100% of their mean size). On those molecules ωB97M-V (7%) and CCSD(T) (5%) met our marks. The highest step of one atom's removal didn't predict the measured activation energies of eight whole etches of Si and SiO₂, and missed our mark. Three of those, all by halogens or their atoms, had a stage for which no path to a stable product was found, and the other five were off by 0.8 eV on average (about 80%). These checks, and any counts of repeated searches, are from calculations in our DFT code, another code. The quickest 26 of 28 steps that were searched afresh in both codes had the same sort of outcome, though in one a search found only a part of the path. Their r²SCAN+rVV10 barriers and other energies differed by a mean 0.018 eV (under 2%), and by at most 0.05 eV but for two reaction energies (0.13 and 0.28 eV), whose searches probably found different products. The other 2 weren't compared. RPBE has no dispersion term, so can put a state that dispersion binds, as it does a large adsorbed molecule, far too high. The methods' agreement is therefore also counted without it. A value “on a cluster” is a hybrid's on the slab, corrected to the named method on a cluster that is cut from it, and so isn't independent of that hybrid's."}], "members": [{"member": "F₂", "note": "Its own record lists a doubt. A search for the etchant's first reaction there has a record of its own. It's to the lowest product found. The first search's product gives -6.02 eV in r²SCAN+rVV10. In the lowest product one of the etchant's atoms bridges two others.", "r²SCAN+rVV10": -6.18, "HSE06-D3(BJ)": -5.84, "rev-vdW-DF2": -5.77, "RPBE": -5.13}, {"member": "HF", "note": "Its own record lists a doubt.", "r²SCAN+rVV10": -0.02, "HSE06-D3(BJ)": 0.22, "rev-vdW-DF2": 0.14, "RPBE": 0.51, "ωB97M-V on a cluster": 0.06}], "agreement": {"margin": 0.03, "all methods but RPBE and ωB97M-V on a cluster": {"on_each_member's_sign": {"agree": 1, "disagree": 0, "too_close_to_tell": 1}, "on_each_pair's_order": {"agree": 1, "disagree": 0}}, "all methods": {"on_each_member's_sign": {"agree": 1, "disagree": 0, "too_close_to_tell": 1}, "on_each_pair's_order": {"agree": 1, "disagree": 0}}, "HSE06-D3(BJ) against r²SCAN+rVV10": {"on_each_member's_sign": {"agree": 1, "disagree": 0, "too_close_to_tell": 1}, "on_each_pair's_order": {"agree": 1, "disagree": 0}, "mean_difference": 0.29, "mean_absolute_difference_as_percent_of_the_mean_size": 9.4, "mean_absolute_difference_in_changes_between_members_as_percent_of_their_mean_size": 1.6}, "rev-vdW-DF2 against r²SCAN+rVV10": {"on_each_member's_sign": {"agree": 1, "disagree": 0, "too_close_to_tell": 1}, "on_each_pair's_order": {"agree": 1, "disagree": 0}, "mean_difference": 0.285, "mean_absolute_difference_as_percent_of_the_mean_size": 9.2, "mean_absolute_difference_in_changes_between_members_as_percent_of_their_mean_size": 4.1}, "RPBE against r²SCAN+rVV10": {"on_each_member's_sign": {"agree": 1, "disagree": 0, "too_close_to_tell": 1}, "on_each_pair's_order": {"agree": 1, "disagree": 0}, "mean_difference": 0.79, "mean_absolute_difference_as_percent_of_the_mean_size": 25.5, "mean_absolute_difference_in_changes_between_members_as_percent_of_their_mean_size": 8.4}}}]}